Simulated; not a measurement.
{"formula": "Sr2Cu4InGa3", "space_group": "P-4m2", "property": "plasma frequency and Fermi velocity", "method": {"name": "r²SCAN", "program": "The DFT code and BoltzTraP2 26.3.1", "known_error": "In our tests on 28 metals, its plasma frequencies missed the measured ones by 13% in the median and were mostly too high, most of all in the magnets Fe and FeSn, at 1.7 and 2.6 times the measured."}, "notes": ["BoltzTraP2 interpolated the bands from 660 irreducible k-points. The sums over the Fermi surface are at 300 K, without spin–orbit coupling. The plasma frequency is Drude's, unscreened. All electrons are taken to have one mean free path λ, which isn't calculated. Correlations that make electrons heavier are left out."], "values": {"plasma_frequency_eV": 5.12, "rms_fermi_velocity_1e5_m_per_s": 6.6, "resistivity_times_mean_free_path_1e-16_ohm_m2": 13.1, "lowest_plasma_frequency_eV": 3.62, "highest_plasma_frequency_eV": 5.73, "resistivity_times_mean_free_path_along_best_axis_1e-16_ohm_m2": 10.5, "resistivity_times_mean_free_path_along_worst_axis_1e-16_ohm_m2": 25.8}, "structure": {"cell": {"a": 4.347, "c": 10.354}, "sites": [["Sr", "2g", 0, 0.5, 0.2401], ["Cu", "1a", 0, 0, 0], ["Cu", "1b", 0.5, 0.5, 0], ["Cu", "2g", 0, 0.5, 0.6438], ["In", "1c", 0.5, 0.5, 0.5], ["Ga", "1d", 0, 0, 0.5], ["Ga", "2g", 0, 0.5, 0.8877]], "relaxed_in": "r²SCAN", "starting_structure": "a calculated one from the Alexandria database"}, "ground_state": {"method": "r²SCAN", "program": "dft", "energy_above_hull_meV_per_atom": 67, "magnetic_order": "none"}, "notes_on_the_results": {"notes": ["The plasma frequency is 5.73 eV in the ab plane and 3.62 along c, with a root mean square of 5.12. On their own k-mesh, these sums have 0.45 states per eV and atom at the Fermi level.", "The resistivity times λ is 10.5 × 10⁻¹⁶ Ω m² in the ab plane and 25.8 along c, with a harmonic mean of 13.1."]}, "run_times": {"this_property": ["r²SCAN single point with band energies (10 atoms, 256 k-points, bands at 50 k-points): 33 s on 4 vCPUs (AMD EPYC).", "r²SCAN single point with band energies, 6 runs (10 atoms, 256 k-points): from 15 s (bands at 115 k-points) to 38 s (bands at 320 k-points) on 16 vCPUs (AMD EPYC), summing to 2.9 min.", "BoltzTraP2, band interpolation and Boltzmann transport, 4 runs (10 atoms, 8 bands): from 6 s (50 irreducible k-points) to 10 s (660 irreducible k-points) on 4 vCPUs (Intel Xeon), summing to 29 s.", "Together these used 50 vCPU-minutes."]}}